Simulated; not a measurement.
{"formula": "Nb3VSe8", "space_group": "R-3m", "property": "relaxed structure and formation energy", "method": {"name": "r²SCAN+rVV10", "program": "dft", "known_error": "On layered crystals in our tests, it missed measured formation enthalpies by 0.08 eV per atom and volumes by 1.9% on average. Its competing phases and elements may have used any of our builds. Put on one zero, their energies agreed within 0.13 meV per atom in nine of ten, but about one magnetic run in fifty ended in another state."}, "notes": ["A learned potential took the relaxation's first steps, and DFT finished it. No distortion of lower symmetry was looked for, except any that an order of spins or orbitals brings, so the crystal may be unstable against one.", "The hull is built from a list of measured and predicted phases of these elements, in the same method. Most of those were relaxed by a learned potential and then loosely by DFT, which in a few left the potential's cell as it was.", "In our tests the cohesive energies of 22 transition metals missed by 0.4 eV per atom on average, and a compound carries its elements' errors in proportion.", "The states at the Fermi level are averaged over about 0.1 eV.", "A label such as Se1 counts that element's sites, in the structure's order.", "The formation energy is relative to bcc Nb, bcc V and trigonal Se.", "Our list of phases has no other structure of this formula, so none was compared.", "Without a U, r²SCAN+rVV10 can turn an insulating sulfide or selenide with moments into a metal, as r²SCAN did GaV₄S₈ in our tests, though most such metals had no gap in HSE06 either.", "r²SCAN+rVV10 can give a metal moments that are too large, or that the real one lacks, and can choose the wrong order."], "values": {"formation_energy_eV_per_atom": -0.94, "energy_above_hull_meV_per_atom": 37, "cohesive_energy_eV_per_atom": 4.84, "band_gap_eV": 0.0, "states_at_fermi_level_per_eV_per_atom": 0.31, "unenhanced_sommerfeld_coefficient_mJ_per_K2_per_mol_of_atoms": 0.74, "density_g_per_cm3": 5.93, "volume_Å3_per_atom": 22.43, "magnetic_order": "antiferromagnetic", "kind_of_order_is_decided_in_this_method": true, "net_moment_μB_per_formula_unit": 0.0, "dimensions_of_bonding": 2, "is_polar": false, "nearest_neighbours_Å": {"V–Se": 2.55, "Nb–Se": 2.59}, "neighbours": {"Nb": "6 Se (4 at 2.59 and 2 at 2.60 Å), 4 Nb at 3.48 Å and 2 V at 3.48 Å [NbSe₆ octahedron, angles 84 to 96°]", "V": "6 Se at 2.55 Å [VSe₆ octahedron, angles 84 to 96°]", "Se1": "3 Nb at 2.60 Å", "Se2": "1 V at 2.55 Å and 2 Nb at 2.59 Å"}, "lowest_mixture_of_other_formulas": [{"formula": "NbSe2", "space_group": "P6_3/mmc", "share_of_atoms": 0.65, "formation_energy_eV_per_atom": -1.009, "structure_is_from": "the Materials Project"}, {"formula": "V5Se8", "space_group": "C2/m", "share_of_atoms": 0.217, "formation_energy_eV_per_atom": -0.987, "structure_is_from": "the Materials Project"}, {"formula": "NbSe3", "space_group": "P2_1/m", "share_of_atoms": 0.133, "formation_energy_eV_per_atom": -0.801, "structure_is_from": "the Materials Project"}], "energy_above_that_mixture_meV_per_atom": 37}, "structure": {"cell": {"a": 6.963, "c": 19.229}, "sites": [["Nb", "9d", 0.5, 0, 0.5], ["V", "3b", 0, 0, 0.5], ["Se", "6c", 0, 0, 0.2524], ["Se", "18h", 0.164, 0.836, 0.5837]], "relaxed_in": "r²SCAN+rVV10", "before_relaxation": {"source": "a calculated one from the Alexandria database", "space_group": "R-3m", "cell": {"a": 6.946, "c": 20.992}, "sites": [["Nb", "9d", 0.5, 0, 0.5], ["V", "3b", 0, 0, 0.5], ["Se", "6c", 0, 0, 0.2472], ["Se", "18h", 0.1622, 0.8378, 0.578]]}}, "notes_on_the_results": {"notes": ["Through its 6 Se, Nb shares edges with 4 Nb and 2 V. Through its 6 Se, V shares edges with 6 Nb.", "The strongest bonds, judged by their lengths, form layers, and the shortest contact between those is Se–Se at 3.72 Å."]}, "run_times": {"relaxation_and_ground_state": ["The learned potential PET-OMat, first guess at the structure, which DFT may not use (12 atoms): 12 s on 4 vCPUs (AMD EPYC).", "r²SCAN+rVV10 single point, 3 runs (12 atoms): from 14 s (196 k-points, light settings) to 18 s (50 k-points, spin-polarised) on 4 vCPUs (AMD EPYC), summing to 46 s.", "r²SCAN+rVV10 single point, 13 runs (spin-polarised, light settings): from 8 s (12 atoms, 200 k-points) to 42 s (24 atoms, 100 k-points) on 16 vCPUs (AMD EPYC), summing to 4.5 min.", "r²SCAN+rVV10 relaxation, 12 runs (spin-polarised): from 23 s (12 atoms, 162 k-points, 6 steps) to 2.2 min (24 atoms, 256 k-points, 4 steps) on 16 vCPUs (AMD EPYC), summing to 12 min.", "r²SCAN+rVV10 single point with band energies (24 atoms, 256 k-points, bands at 159 k-points, spin-polarised): 3.5 min on 16 vCPUs (AMD EPYC).", "Together these used 5.5 vCPU-hours."]}}